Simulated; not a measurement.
{"formula": "Ba3Bi2F", "space_group": "Cmcm", "property": "band gap", "method": {"name": "HSE06, without phonons or spin–orbit coupling, but for the values that name the coupling", "program": "dft", "known_error": "In our tests HSE06 closed several narrow gaps, of up to 0.3 eV, and an optical one of 0.75 eV. A zero can also be false where the real crystal has a lower symmetry."}, "notes": ["The calculation keeps the crystal's symmetry, so it could miss a gap that needs orbitals or charges to order, or atoms to pair."], "structure": {"cell": {"a": 4.648, "b": 24.602, "c": 7.472}, "sites": [["Ba", "4c", 0, 0.2127, 0.25], ["Ba", "8f", 0, 0.4128, 0.0153], ["Bi", "4c", 0, 0.0079, 0.25], ["Bi", "4c", 0, 0.8225, 0.25], ["F", "4c", 0, 0.6548, 0.25]], "relaxed_in": "r²SCAN+rVV10", "starting_structure": "a calculated one from the Alexandria database"}, "values": {"band_gap_eV": 0.0, "band_gap_with_spin_orbit_eV": 0.0}, "ground_state": {"method": "r²SCAN+rVV10", "program": "dft", "energy_above_hull_meV_per_atom": 45, "band_gap_eV": 0.0, "band_gap_with_spin_orbit_eV": 0.0, "magnetic_order": "none"}, "notes_on_the_results": {"notes": ["When HSE06 is made self-consistent with spin–orbit coupling, there is still no gap."]}, "run_times": {"this_property": ["HSE06 single point with band energies (12 atoms, 36 k-points, bands at 6 k-points): 25 s on 16 vCPUs (AMD EPYC).", "r²SCAN+SOC single point with band energies (12 atoms, 60 k-points, with a search for the band edges over many further k-points): 25 s on 16 vCPUs (AMD EPYC).", "HSE06+SOC single point with band energies (12 atoms, 36 k-points, bands at 3 k-points): 1.9 min on 32 vCPUs (AMD EPYC).", "r²SCAN single point (12 atoms, 20 k-points): 12 s on 4 vCPUs (AMD EPYC).", "r²SCAN single point (12 atoms, 288 k-points): 12 s on 16 vCPUs (AMD EPYC).", "r²SCAN single point with band energies (12 atoms, 120 k-points, bands at 98 k-points): 24 s on 16 vCPUs (AMD EPYC).", "Together these used 86 vCPU-minutes."]}}